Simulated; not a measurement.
{"formula": "TlGeI3", "space_group": "Pnma", "property": "lattice thermal conductivity", "of": {"temperature_K": 600}, "method": {"name": "the phonons' Boltzmann equation with three-phonon, four-phonon and isotope scattering, and wave-like tunnelling between branches, on forces from r²SCAN+rVV10", "program": "The DFT code, phono3py 4.13 and FourPhonon 1.3, with our own scripts for the force constants", "known_error": "In our tests near 300 K, some in PBEsol, crystals that were too anharmonic for this method or had imaginary modes came out at 0.3 to 4 times the measured value."}, "notes": ["The crystal is taken as perfectly ordered, and any mixing of its elements on one kind of site, as in a solid solution, would usually lower the conductivity, and greatly if their masses differ widely.", "An element's sites are numbered in the order in which the structure lists them.", "Wavevectors q are in the reciprocal axes of the conventional cell.", "The vibrations are calculated without spin–orbit coupling, which can shift them with such heavy atoms.", "The remaining notes are on the crystal's structure and ground state.", "Without spin–orbit coupling, the gap in r²SCAN+rVV10 of a halide of Tl or Pb is typically about 10% too narrow.", "With spin–orbit coupling a gap in r²SCAN+rVV10 is usually too narrow, so it needn't be nearer the real one than the gap without."], "caution": "Some of these results are doubtful; see the notes after them.", "structure": {"cell": {"a": 10.13, "b": 4.364, "c": 16.224}, "sites": [["Tl", "4c", 0.0629, 0.25, 0.172], ["Ge", "4c", 0.3375, 0.25, 0.9406], ["I", "4c", 0.2083, 0.25, 0.7853], ["I", "4c", 0.3364, 0.25, 0.5082], ["I", "4c", 0.4788, 0.25, 0.114]], "relaxed_in": "r²SCAN+rVV10", "starting_structure": "a calculated one from the Materials Project"}, "values": {"conductivity_W_per_m_K": null}, "ground_state": {"method": "r²SCAN+rVV10", "program": "dft", "energy_above_hull_meV_per_atom": 0, "magnetic_order": "none"}, "notes_on_the_results": {"notes": ["The conductivity isn't settled, since in displacements as large as thermal motion's at 600 K the cubic forces are 36.7% of the harmonic ones, and we trust force constants of the lattice at rest only up to 30%. The fitted force constants give no imaginary phonon.", "Its phonons' widths are on average 36.5% of their frequencies, counting none as over 100%, where we trust this perturbation theory only up to 8%. Without four-phonon scattering, whose calculated rates are unsure once they are so high, the mean width would be 21.6%. The solution itself came to 0.23 W/(m K), as a mean over directions. That and the figures below may be far off, and count as no values. In our tests, crystals that were too anharmonic mostly came out at 0.4 to 0.9 times their measured conductivities, but CuI at 4 times. The force constants were fitted to the forces in 70 randomly displaced supercells, with Born charges found by perturbation theory with r²SCAN.", "By direction, the solution came to 0.19 W/(m K) along a, 0.32 along b and 0.17 along c.", "The heat capacity is 1.15 MJ/(m³ K). In displacements as large as classical thermal motion's, the cubic forces are 37% of the harmonic ones. The strongest bonds set that figure, which says little of a loosely held atom. Over all the modes, most of which carry little heat, the phonons' widths are on average 36.5% of their frequencies, and would be 21.6% without four-phonon scattering. Four-phonon collisions make 37% of the scattering of those that carry the heat.", "Half of the heat is carried by phonons below 31 cm⁻¹, and nine tenths below 110, in a spectrum that reaches 170. Half is carried by free paths of over 0.43 nm, in modes that hold 2.4% of the heat capacity. Half is carried by phonons that are faster than 1.1 km/s, and half by those that live longer than 0.46 ps. These medians follow whichever modes still carry the heat, so more scattering can raise them.", "By frequency, in steps of 20 cm⁻¹ from zero, the shares of the heat are 42, 13, 11, 11, 9, 7 and 3%, with 5% above 140. By branch, counted from the lowest at each wavevector, the first 6 carry 18, 14, 6, 5, 4 and 1%, and the other 54 together 52%.", "These are the 8 modes with the largest shares of the heat on this mesh of 315 wavevectors, each with its number of equivalent wavevectors, its frequency, speed and lifetime, and their joint share: branch 1 at q = (1/7, 1/15, 0), ×4, 7 cm⁻¹, 1.0 km/s, 13 ps, 3.1%; branch 2 at q = (1/7, 0, 0), ×2, 8 cm⁻¹, 1.6 km/s, 7.8 ps, 2.2%; branch 1 at q = (0, 1/15, 0), ×2, 7 cm⁻¹, 1.4 km/s, 8.6 ps, 2.0%; branch 1 at q = (1/7, 0, 0), ×2, 6 cm⁻¹, 1.3 km/s, 11 ps, 2.0%; branch 4 at q = (0, 0, 1/3), ×2, 17 cm⁻¹, 2.3 km/s, 2.0 ps, 2.0%; branch 2 at q = (0, 0, 1/3), ×2, 10 cm⁻¹, 1.4 km/s, 5.1 ps, 1.8%; branch 2 at q = (0, 1/15, 1/3), ×4, 12 cm⁻¹, 1.3 km/s, 3.8 ps, 1.8%; branch 1 at q = (1/7, 0, 1/3), ×4, 9 cm⁻¹, 1.1 km/s, 5.2 ps, 1.8%. The modes nearest Γ also stand for the longer waves that the mesh misses, so their shares, and those of the lowest frequencies, depend on the mesh. The four-phonon rates are sampled at random, so the lifetime and share of a mode that is scattered mostly that way can be far off.", "It would be 14% higher without four-phonon scattering, the same with one isotope of each element, and the same by relaxation times, which treat every collision as resisting the flow. Tunnelling between modes gives 79% of it, or 0.18 W/(m K), which is left out of the shares of the heat above. Our own correction for the longest sound waves, which phono3py's mesh samples poorly, gives 2% of the conductivity. In grains of 100 nm, whose walls scatter every phonon, it is 0.23 W/(m K), or 100% as much. That includes 0.18 W/(m K) of tunnelling, which was calculated again with the walls' scattering added to the modes' widths. Of the heat in those grains, tunnelling aside, half is carried below 35 cm⁻¹ and nine tenths below 111, and the lowest three branches carry 36%. With tunnelling, the conductivity within such a grain is 0.19 W/(m K) along a, 0.32 along b and 0.17 along c. Tunnelling isn't calculated again for the mean values without four-phonon scattering and with one isotope of each element, but is held at 0.18 W/(m K).", "By the fitted force constants, the lowest optical mode at Γ is 15 cm⁻¹, moving the atoms mostly along a, with 82% of its kinetic energy on Tl and 17% on I (15% on I1); and the lowest mode of the waves that double the cell, at q = (0, 0, 1/2), is 13 cm⁻¹, moving the atoms mostly along a, with 54% of its kinetic energy on Tl and 39% on I (18% on I1 and 12% on I2). Under 40 cm⁻¹ the fit can be off by tens of cm⁻¹, and can hide a weak instability. A mode can be low because its atoms are heavy, so these shares needn't show which atom is held most loosely.", "At 600 K its phonons are strongly damped. Heat then also shifts their frequencies, which is left out, and can change the value by a third or more.", "A separate calculation of its harmonic spectrum, by frozen waves, found no imaginary mode at its own wavevectors.", "The remaining notes are on the crystal's structure and ground state.", "Only estimates put some other structures of this formula higher, so one may still be lower. They rest partly on a stored DFT result in the DFT code's r²SCAN, shifted by a fit to the scale of the DFT code's r²SCAN+rVV10, and partly on a structure that a learned potential relaxed, and DFT didn't.", "The ground state's band edges weren't searched for again with spin–orbit coupling, so its gap with that may be too wide."]}, "run_times": {"this_property": ["Drawing of randomly displaced supercells: 1 s on 4 vCPUs (AMD EPYC).", "r²SCAN+rVV10 single point, 74 runs: from 13 s (100 atoms, 1 k-point) to 70 s (100 atoms, 4 k-points) on 16 vCPUs, summing to 37 min.", "r²SCAN DFPT permittivity and Born charges with their ground state (20 atoms, 30 k-points, further k-points of its own for the field's response): 69 s on 16 vCPUs (AMD EPYC).", "phono3py and FourPhonon, phonon Boltzmann transport with three-phonon scattering and randomly sampled four-phonon processes, after a fit of force constants to given forces (20 atoms, 315 three-phonon q-points): 4.2 min on 16 vCPUs (Intel Xeon).", "Together these used 11 vCPU-hours."]}}